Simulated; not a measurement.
{"formula": "CaLaB12", "space_group": "Fm-3m", "property": "electric field gradients and quadrupole couplings", "method": {"name": "r²SCAN", "program": "dft", "known_error": "In our tests on 74 crystals, 83 quadrupole couplings of various elements lay typically 10% from the measured ones, and within 25% four times in five, though small ones can be far off."}, "notes": ["The gradients are for atoms at rest. Vzz is the tensor's principal value of largest size. A coupling is the size of eQVzz/h, for the isotope's tabulated quadrupole moment Q (Stone, IAEA, INDC(NDS)-0833, 2021)."], "values": {"sites": {"Ca": {"Vzz_1e21_V_per_m2": 0.0}, "La": {"Vzz_1e21_V_per_m2": 0.0}, "B": {"Vzz_1e21_V_per_m2": -1.12, "asymmetry": 0.06, "Vzz_axis": "along ⟨100⟩ (towards a neighbouring B)", "isotope": "11B", "quadrupole_coupling_size_MHz": 1.1, "highest_NQR_line_MHz": 0.549}}}, "structure": {"cell": {"a": 8.286}, "sites": [["Ca", "4a", 0, 0, 0], ["La", "4b", 0.5, 0.5, 0.5], ["B", "48g", 0.1004, 0.25, 0.25]], "relaxed_in": "r²SCAN", "starting_structure": "a calculated one from the Alexandria database"}, "ground_state": {"method": "r²SCAN", "program": "dft", "energy_above_hull_meV_per_atom": 1, "magnetic_order": "none"}, "notes_on_the_results": {"notes": ["Among the atoms of B, Vzz lies along 3 different directions.", "By Löwdin's projections, B's p orbital along the axis of Vzz holds 0.92 electrons, and the two across it 0.79 each on average. These counts move charge from anions to cations, so they compare only between sites with like neighbours, and to about 0.03 electron. In our tests an imbalance of under 0.2 electron followed the gradient poorly."]}, "run_times": {"this_property": ["r²SCAN single point with electric field gradients, 2 runs (14 atoms): 6 s (9×9×9 k-mesh) and 8 s (11×11×11 k-mesh) on 4 vCPUs (AMD EPYC).", "r²SCAN single point (14 atoms, 9×9×9 k-mesh): 8 s on 4 vCPUs (AMD EPYC).", "Together these used 88 vCPU-seconds."]}}